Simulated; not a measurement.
{"formula": "Sc6Zr2Ti", "space_group": "P4_2/mnm", "property": "Bader charges", "method": {"name": "r²SCAN, with Bader's analysis of the density", "program": "our DFT code", "known_error": "In our tests on over 100 crystals, our DFT code's and VASP's mean charges of an element differed by 0.01 e in the median, and by about 0.3 e at most, in perchlorates, where our DFT code's match a calculation with all the electrons."}, "notes": ["Sites are numbered by element in the order of the structure's list, and are given only where an element's atoms differ by 0.05 e or more.", "A Bader charge is not an oxidation state: in a salt it's usually smaller, and in an alloy it also counts how the atoms share the space.", "Our own script averages the atoms' charges, and gives any maximum of the density on a bond between two like atoms of a non-metal or metalloid to those atoms.", "Electrons between the atoms, as in an electride, count as an atom's unless the density has a maximum there.", "The remaining notes are on the crystal's structure and ground state.", "r²SCAN can give a metal moments that are too large, or that the real one lacks, and can choose the wrong order."], "structure": {"cell": {"a": 9.7, "c": 4.524}, "sites": [["Sc", "4f", 0.3393, 0.3393, 0], ["Sc", "8i", -0.002, 0.6764, 0], ["Zr", "4g", 0.3411, 0.6589, 0], ["Ti", "2a", 0, 0, 0]], "relaxed_in": "r²SCAN", "starting_structure": "a calculated one from the Alexandria database"}, "values": {"mean_charges_e": {"Sc": 0.86, "Zr": -2.21, "Ti": -0.71}, "charges_of_unlike_sites_e": {"Sc1": 0.91, "Sc2": 0.83}, "mean_basin_volumes_Å3": {"Sc": 17.1, "Zr": 42.2, "Ti": 25.7}}, "ground_state": {"method": "r²SCAN", "program": "our DFT code", "energy_above_hull_meV_per_atom": 88, "magnetic_order": "antiferromagnetic"}, "run_times": {"this_property": ["Our DFT code, r²SCAN single point with Bader charges, 2 runs (18 atoms, 275 k-points, spin-polarised): 75 s to 4.6 min each on 16 vCPUs."]}}